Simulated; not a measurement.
{"formula": "Zr4GaSn", "space_group": "P4/mcc", "property": "optical response and colour of a metal", "method": {"name": "r²SCAN", "program": "dft", "known_error": "In our tests on 21 metals, its reflectance near 633 nm missed the measured one by 4 percentage points in the median, but by 19 to 28 in copper, TiN and AuAl₂, and in an earlier test by 38 in VN."}, "notes": ["The spectrum is that of independent particles, without local fields or spin–orbit coupling. The free electrons' damping isn't calculated, but taken as 0.1 eV. The transitions between bands are smeared by 0.1 eV, and their lifetimes, which would smooth peaks and dips, are left out.", "A reflectance is a flat surface's at normal incidence, and the colour is that of its mirror reflection in daylight. They and ε are means over polarisations. The film is free-standing and has that mean ε, and the sunlight is AM1.5G. The sphere is far smaller than the wavelength, and a value for a range is a mean over photon energy.", "The lowest plasmon is taken as the first energy at which ε₁ rises through zero with an ε₂ under 2, or under 5 if that zero is sharp. The strongest peak of energy loss can lie far higher. Over 8 eV ε₁ often grazes zero, so the plasmon can be many eV wide, and another zero could have counted. Its energy hasn't been tested against measurement."], "structure": {"cell": {"a": 6.807, "c": 5.606}, "sites": [["Zr", "8m", 0.144, 0.3389, 0], ["Ga", "2a", 0, 0, 0.25], ["Sn", "2c", 0.5, 0.5, 0.25]], "relaxed_in": "r²SCAN", "starting_structure": "a calculated one from the Alexandria database"}, "values": {"unscreened_plasma_energy_of_free_electrons_eV": 3.59, "least_unscreened_plasma_energy_over_polarisations_eV": 3.04, "polarisation_of_plasmon_and_onset": "along c", "lowest_plasmon_eV": 15.85, "interband_onset_eV": null, "reflectance_percent": {"450 nm": 46, "550 nm": 49, "633 nm": 49, "650 nm": 49}, "permittivity_at_633_nm": {"ε1": 3.8, "ε2": 17}, "interband_ε2": {"0.5 eV": 46, "0.75 eV": 38, "1 eV": 30, "1.25 eV": 20, "1.5 eV": 18, "2 eV": 17, "3 eV": 13, "5 eV": 9.6}, "colour_CIELAB": {"L*": 76, "a*": -1, "b*": 2, "C*": 3}, "sunlight_absorbed_by_an_opaque_piece_percent": 46, "daylight_through_a_10_nm_film_percent": 26, "width_of_hyperbolic_range_eV": 0.0, "absorption_of_a_small_sphere_in_water_um2_per_um3": {"400 to 700 nm": 16, "700 to 1350 nm": 6.3}, "mean_interband_ε2_from_800_to_2500_nm": 29}, "ground_state": {"method": "r²SCAN", "program": "dft", "energy_above_hull_meV_per_atom": 46, "magnetic_order": "none"}, "notes_on_the_results": {"notes": ["The free electrons' plasma energy is 3.59 eV (3.0 across c and 4.5 along c). The plasmon is given for light polarised along c, where the crystal conducts best. That polarisation's ε₁ first rises through zero at 2.28 eV, but with an ε₂ of 13 that is too damped to count as a plasmon. The lowest zero that is sharp, or has little loss, is the plasmon at 15.85 eV.", "Up to 8 eV, the mean ε₂ of the transitions between bands has a local peak of 11 at 5.5 eV. For light polarised along c, the ε₂ of the transitions between bands is already over 1 at 0.3 eV, the lowest energy that is looked at, so no onset is given. A clear window, in which it stays under 1 just above the plasmon, is looked for only where the plasmon lies under 5 eV.", "At 633 nm, by axis, ε is 6.6 + 19i across c and −1.8 + 13i along c.", "The absorption of a small sphere of it in water has no strong, clear peak between 0.5 and 5 eV, but rises to 42 μm² per μm³ by 5 eV. The sphere's plasmon needs ε₁ near −3.5 and a small ε₂.", "From 0.88 eV to 2.27 eV, ε₁ is negative for one polarisation and positive for another, and that is the widest of several such stretches. But to count as hyperbolic it has to be larger in size than ε₂ in both, and no such range is 0.05 eV wide. Within that stretch it comes nearest at 1.68 eV, where ε is 5.7 + 18i across c and −4.6 + 14i along c."]}, "run_times": {"this_property": ["r²SCAN single point with independent-particle optics (12 atoms, 250 k-points, 190 bands, k·p interpolation between the k-points): 2.2 min on 4 vCPUs (AMD EPYC)."]}}